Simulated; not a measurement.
{"formula": "V0.5Nb1.5GaC", "space_group": "P6_3/mmc", "property": "random alloy", "of": {"alloy": "(V1-xNbx)2GaC", "x": 0.75}, "method": {"name": "r²SCAN on a special quasirandom cell of 64 atoms, at 0 K and without the entropy of mixing", "program": "The DFT code, and icet 4.0 for the arrangement", "known_error": "We have no test on such alloys, and in our tests on eight alloys of two metals, the mixing energy missed the measured or fitted one by 17 meV per atom on average, and by 48 in Cu–Au."}, "notes": ["Neither end member was found to have moments, and the cell was calculated without spin.", "The distances are means over each shared site's 3 nearest atoms.", "The formation energy is relative to bcc Nb, bcc V, α-Ga and graphite.", "Our list of phases has no other structure of this formula, so none was compared."], "values": {"mixing_energy_meV_per_atom": 23.1, "interaction_parameter_eV_per_shared_site": 0.246, "formation_energy_eV_per_atom": -0.577, "density_g_per_cm3": 7.4, "volume_Å3_per_atom": 13.83, "volume_above_vegards_law_percent": 0.6, "mean_nearest_neighbour_distances_Å": {"V–C": 2.06, "Nb–C": 2.17}}, "structure": {"cell": {"a": 3.092, "c": 13.362}, "sites": [[{"V": 0.25, "Nb": 0.75}, "4f", "1/3", "2/3", 0.5888], ["Ga", "2c", "1/3", "2/3", 0.25], ["C", "2a", 0, 0, 0]], "relaxed_in": "r²SCAN", "starting_structure": "one between the relaxed V2GaC and Nb2GaC, both begun in the structure of V2GaC, which is a calculated one from the Materials Project"}, "ground_state": {"method": "r²SCAN", "program": "dft", "energy_above_hull_meV_per_atom": 23}, "notes_on_the_results": {"notes": ["The mixing energy takes the end members on their usual meshes, and would be 23.6 meV per atom with them on the cell's own k-points. In our tests on small cells of metals, the k-points left errors of up to 4 meV per atom in the mixing energy.", "The structure is the supercell's average, in V2GaC's symmetry, and the atoms lie up to 0.24 Å from its sites. A learned potential took the relaxation's first steps, and DFT finished it."]}, "run_times": {"this_property": ["r²SCAN single point, 18 runs: from 4 s (8 atoms, 432 k-points, light settings) to 55 s (8 atoms, 960 k-points) on 4 vCPUs, summing to 4.5 min.", "r²SCAN single point (64 atoms, 120 k-points): 4.0 min on 16 vCPUs (AMD EPYC).", "r²SCAN relaxation, 3 runs (8 atoms): from 10 s (1,156 k-points, 4 steps) to 15 s (507 k-points, 6 steps) on 4 vCPUs, summing to 36 s.", "r²SCAN relaxation (64 atoms, 60 k-points, 4 steps): 4.1 min on 16 vCPUs (AMD EPYC).", "r²SCAN single point with band energies, 2 runs (8 atoms): 13 s (441 k-points, bands at 164 k-points) and 19 s (588 k-points, bands at 216 k-points) on 4 vCPUs.", "The learned potential PET-MAD, first guess at the structure, which DFT may not use (8 atoms): 9 s on 4 vCPUs (Intel Xeon).", "The learned potential PET-MAD, relaxations of the shaken end members, with the choice of their supercell (64 atoms): 31 s on 4 vCPUs (AMD EPYC).", "icet and the learned potential PET-MAD, search for a special quasirandom structure, and its relaxation to start DFT from (64 atoms): 25 s on 4 vCPUs (Intel Xeon).", "Together these used 2.6 vCPU-hours.", "Its runs, timed or not, include those on its pure end members."]}}